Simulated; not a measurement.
{"formula": "BiCu3Se4", "space_group": "Pmn2_1", "property": "electric field gradients and quadrupole couplings", "method": {"name": "r²SCAN", "program": "dft", "known_error": "In our tests on 74 crystals, 83 quadrupole couplings of various elements lay typically 10% from the measured ones, and within 25% four times in five, though small ones can be far off."}, "notes": ["The gradients are for atoms at rest. Vzz is the tensor's principal value of largest size. A coupling is the size of eQVzz/h, for the isotope's tabulated quadrupole moment Q (Stone, IAEA, INDC(NDS)-0833, 2021, and for Bi arXiv:2503.19488). A site's number counts its element's sites in the structure's order. The gradients are calculated with harder PAW data than usual, which can change the gradients at elements other than Bi by about a tenth.", "Spin–orbit coupling is left out, which can move the gradients at and beside Bi. In our tests it moved some heavy elements' by next to nothing, and Bi's in Bi₂Se₃ by over half."], "caution": "Some of these results are doubtful; see the notes after them.", "structure": {"cell": {"a": 8.025, "b": 6.895, "c": 6.744}, "sites": [["Bi", "2a", 0, 0.1674, 0], ["Cu", "2a", 0, 0.8248, 0.4987], ["Cu", "4b", 0.2493, 0.3325, 0.4941], ["Se", "2a", 0, 0.1591, 0.4188], ["Se", "2a", 0, 0.7942, 0.8508], ["Se", "4b", 0.2225, 0.6481, 0.3466]], "relaxed_in": "r²SCAN", "starting_structure": "a guess, made by putting other elements into another crystal's structure, and relaxing or resizing it with learned potentials"}, "values": {"sites": {"Bi": {"Vzz_1e21_V_per_m2": 0.84, "asymmetry": 0.38, "Vzz_axis": "at 30° to its shortest bond (to Se)", "isotope": "209Bi", "quadrupole_coupling_size_MHz": 8.61, "highest_NQR_line_MHz": 1.42}, "Cu1": {"Vzz_1e21_V_per_m2": -0.71, "asymmetry": 0.69, "isotope": "63Cu", "quadrupole_coupling_size_MHz": 3.76, "highest_NQR_line_MHz": 2.02}, "Cu2": {"Vzz_1e21_V_per_m2": -0.5, "asymmetry": 0.45, "isotope": "63Cu", "quadrupole_coupling_size_MHz": 2.68, "highest_NQR_line_MHz": 1.39}, "Se1": {"Vzz_1e21_V_per_m2": 19.5, "asymmetry": 0.07}, "Se2": {"Vzz_1e21_V_per_m2": 18.2, "asymmetry": 0.08}, "Se3": {"Vzz_1e21_V_per_m2": 19.3, "asymmetry": 0.13}}}, "ground_state": {"method": "r²SCAN", "program": "dft", "energy_above_hull_meV_per_atom": 47, "magnetic_order": "none"}, "notes_on_the_results": {"notes": ["At Bi, a coarser mesh of k-points changes the gradient by 22%.", "By Löwdin's projections, Bi's p orbital along the axis of Vzz holds 0.80 electrons, and the two across it 0.80 each on average. These counts move charge from anions to cations, so they compare only between sites with like neighbours, and to about 0.03 electron. In our tests an imbalance of under 0.2 electron followed the gradient poorly.", "At Cu1, Cu2, Se1, Se2 and Se3, a coarser mesh of k-points may change the gradient by up to a quarter, or by 0.04 × 10²¹ V/m² where it is small.", "The remaining notes are on the crystal's structure and ground state.", "Another structure of this formula, one built by analogy with a form of Cu₃SbSe₄, in space group I-42m, lies 9 meV per atom below the crystal."]}, "run_times": {"this_property": ["r²SCAN single point with electric field gradients, 2 runs (16 atoms, 800 eV cutoff): 66 s (240 k-points) and 2.9 min (504 k-points) on 16 vCPUs (AMD EPYC).", "r²SCAN single point (16 atoms, 240 k-points): 59 s on 16 vCPUs (AMD EPYC).", "Together these used 79 vCPU-minutes."]}}